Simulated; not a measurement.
{"formula": "KNaAgF6", "space_group": "C2", "property": "magnetocrystalline anisotropy and orbital moments", "method": {"name": "r²SCAN with spin–orbit coupling, by second variation with a local stand-in for r²SCAN's exchange–correlation kernel in the spins' response", "program": "dft", "known_error": "Our tests hardly cover such a crystal, and so don't give its error."}, "notes": ["These values belong to the calculated collinear order, which may well not be the real one, and another order would have others.", "Orbital moments are means over a site's atoms, within atomic spheres, in second variation, and positive where parallel to the atom's spin.", "With 4d and 5d ions we have set three insulators against measurements, whose sizes are uncertain by a factor of two or three. For SrRu₂O₆ and NaOsO₃ r²SCAN gave the measured easy axis, but a smaller size, by up to about five times, or fifteen with canting left out. For (NH₄)₂ReF₆, with rubidium standing in for its ammonium, it gave about twice the size that a powder's susceptibility suggests, and the other sign.", "The finest k-mesh has 720 points, with 93 empty bands and a smearing of 0.05 eV.", "The anisotropy is for 0 K, and includes the dipolar energy. We haven't tested the orbital moments against measurements.", "An element's sites are numbered as they come in the structure.", "The remaining notes are on the crystal's structure and ground state.", "r²SCAN can choose the wrong magnetic order, or give one to a crystal that really has none."], "caution": "Some of these results are doubtful; see the notes after them.", "structure": {"cell": {"a": 5.839, "b": 9.609, "c": 5.521, "beta": 90.99}, "sites": [["K", "2a", 0, 0, 0], ["Na", "2b", 0, 0.6764, 0.5], ["Ag", "2b", 0, 0.3342, 0.5], ["F", "4c", 0.1388, 0.4793, 0.693], ["F", "4c", 0.1516, 0.1934, 0.6927], ["F", "4c", 0.2112, 0.8254, 0.7196]], "relaxed_in": "r²SCAN", "starting_structure": "a calculated one from the Alexandria database"}, "values": {"anisotropy_constant_MJ_per_m3": 0.19, "anisotropy_energy_meV_per_magnetic_atom": 0.19, "easy_axis": "[4 0 −3]", "hard_axis": "[0.69 0 1]", "direction_is_clear_of_the_known_error": null, "spin_magnetisation_T": 0.08, "orbital_moments_μB": {"spins along [4 0 −3]": {"Ag": 0.004, "F3": 0.0}, "spins along b": {"Ag": 0.066, "F3": -0.004}}}, "ground_state": {"method": "r²SCAN", "program": "dft", "energy_above_hull_meV_per_atom": 25, "magnetic_order": "ferromagnetic", "kind_of_order_is_decided_in_this_method": false}, "notes_on_the_results": {"notes": ["These values may be far off, even in sign, since it is an insulator whose Ag has 4 of one spin's d orbitals, and 3 of the other's, over 80% full.", "Spin–orbit coupling is added to the collinear state by second variation. In r²SCAN the spin moments within atomic spheres are Ag 0.38, F2 0.03, F3 0.24 μB. Without spin–orbit coupling, and on a rough k-mesh, the gap is about 0.7 eV.", "The easiest direction comes out as [4 0 −3]. Spins along b cost 0.185 meV per magnetic atom more, and along [0.69 0 1], the hardest, 0.196. The barrier between the first two is K = 0.192 MJ/m³, to within about 0.002 from the k-points and their smearing. In our tests on insulators semilocal functionals have missed by as much as this K, so which direction is easiest is in some doubt.", "In meV per magnetic atom, the energy along b less that along [4 0 −3] is made of +0.182 from spin–orbit coupling in second variation and +0.003 from the dipolar fields of every atom's moment, an anion's too (without a sample's shape). Half the change in each element's spin–orbit energy is K +0.000, Na +0.000, Ag +0.207, F −0.014. That splits what two elements cause together equally between them, and would add up to the first part if second order were exact.", "The anisotropy field 2|K|/M would be 6.4 T and the hardness 6.52, but no field, magnetic hardness or energy product is given as a value where μ₀M is under 0.2 T.", "The remaining notes are on the crystal's structure and ground state.", "The magnetic order is undecided, since the lowest states are too close to rank with confidence.", "Without a U, the gap in r²SCAN of a compound with moments on an open d shell can be several times too narrow."]}, "run_times": {"this_property": ["r²SCAN single point with force-theorem magnetic anisotropy (9 atoms, 90 k-points, spin-polarised): 2.0 min on 4 vCPUs (Intel Xeon).", "r²SCAN single point with force-theorem magnetic anisotropy (9 atoms, 90 k-points, 720-point k-mesh for the non-self-consistent bands, spin-polarised): 79 s on 16 vCPUs (Intel Xeon).", "pymatgen, Ewald sums of magnetic dipoles: 1 s on 4 vCPUs (Intel Xeon).", "Together these used 29 vCPU-minutes."]}}